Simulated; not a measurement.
{"film": "amorphous In–Ga oxide (In:Ga = 2:1)", "defect": "an oxygen vacancy", "method": "Plane-wave PAW DFT in VASP 6.6.1, with the potentials In_d, Ga_d_GW, Zn, O and H, at 450 eV, in a periodic amorphous cell of about 72 metal atoms, made self-consistent at the one k-point (¼, ¼, ¼). Each run begins with a rough one in PBEsol, which in a charged cell gives a BRMIX warning, as it starts from neutral atoms. Every run is a single point at a structure that r²SCAN relaxed in our DFT code, in a cell that a learned potential had quenched. A defect's structure is a minimum from a search about one site. It needn't be the lowest there, nor its charge the stable one. The cell has one defect for about 100 O, and a uniform background cancels any charge. Its O are matched to the perfect film's by the least movement, which also names any vacant site, and a distance from the defect is from the nearest of that site and its H. r²SCAN and LAK are meta-GGAs, and HSE06 is a screened hybrid. A shift is a core electron's binding energy, as XPS sees it, less its element's mean in the perfect cell. An initial-state shift has no hole, and is that of the depth of r²SCAN's 1s level, for the metals too. A shift with the hole comes from the cost in total energy of taking an electron from one atom's O 1s, In 3d, Ga 2p or Zn 2p shell and out of the cell, while the valence electrons relax, without spin, and the atoms and the other core electrons are held. That cost less the 1s level's depth is set against its mean over eight O, or two atoms of that metal, drawn at random from the perfect cell, and the difference is added to the initial-state shift. A defect's cell is aligned with the perfect one on the levels of the half of the atoms that lie furthest from the defect. The atoms described are any hydroxyl's O, the nearest metal to any H on metal and, where electrons are trapped, the nearby metal or pair of metals whose spheres gain most s electrons in r²SCAN. Beside an H, those must also match the metals that hold the electrons in our DFT code. If that leaves no O or no metal, the most changed one is added, which is that within 4 Å whose 1s level the defect moves most, up or down. In, Ga and Zn count as bonded to O within 2.65, 2.35 and 2.5 Å, and to H within 2.45, 2.2 and 2.25, and H to O within 1.3.", "film's_making": "The film is modelled by 8 cubic, periodic and stoichiometric cells of 180 atoms, with no surface and no hydrogen of their own. A learned potential cooled each from a melt, at 10 K/ps from 1,900 to 700 K, at no pressure. r²SCAN relaxed the cells to zero pressure, though a cube keeps a shear stress of about 1 GPa, and aged them: it put a vacancy (neutral, and +2) or a proton at each O, or a hydride beside each metal atom, relaxed, undid that and relaxed again, and kept any form that was over 0.04 eV lower with no O–O or metal–metal bond. A wider search can still find lower ones. A sputtered or ALD film isn't made so, and its structure may differ.", "known_errors": "An initial-state shift can have the wrong sign beside a defect: in our first 450 or so defects, r²SCAN's hole added 0.4 to 1.0 eV at a hydroxyl, and took 0.3 to 1.0 eV from a metal with trapped electrons, 0.2 ± 0.1 from a hydride's metal and 0.1 ± 0.2 from an O beside a vacancy. Beside a charged defect that was alone, with no free carriers, the shifts would be roughly 0.2 eV higher for each positive charge and lower for each negative one, which can be 100% of them, and that isn't added. The few drawn atoms leave the zero of the shifts with a hole unsure by about 0.04 eV, or 8% of a shift of 0.5 eV. In five defects' cells, a cutoff of 600 eV or four k-points moved r²SCAN's shifts by at most 0.01 eV, or 2% of their mean size. Between gases, such shifts were within about 5% of those of PySCF with all electrons, though each metal had only two or three gases. No larger cell was tried, and no second code has repeated a film.", "lab_check": "Against hydroxyls' measured O 1s shifts in eight crystalline hydroxides and oxyhydroxides, r²SCAN's were 14% (0.16 eV) off on average, mostly too small, which passes our bar of 25%. LAK's and HSE06's were 12% off. In amorphous InGaZnO₄, ZnGa₂O₄ and ZnAl₂O₄, seven separations of O 1s from a metal's line, less the same in that metal's own oxide, were 92% (0.23 eV) off in r²SCAN, which misses that bar, though the sources themselves scatter by 0.1 to 0.3 eV. The shifts of metal–metal bonds in GaSe and InSe had the right sign and were 33% too small, but are too few for a test. No shift at a vacancy or a hydride was checked.", "series": "XPS shifts: oxygen vacancies in amorphous In–Ga oxide (In:Ga = 2:1)", "cell": {"name": "cell 4, site 85", "atoms_with_no_defect": "In48 Ga24 O108", "side_Å": 13.19, "film's_density_g/cm³": 6.44}, "charge": "+2", "metals_about_the_vacant_site_in_the_perfect_film": "In2Ga2", "atoms_within_4_Å_of_the_defect_or_described_below,_by_their_numbers_in_this_cell,_xyz_in_Å": "the vacant site: 0.00 0.00 0.00; In 19: -1.53 1.37 0.24; Ga 50: -1.10 -1.64 -0.86; O 89: -1.73 0.03 -1.35; In 47: 1.42 -1.14 1.28; O 178: 2.34 -0.01 -0.24; Ga 60: 1.56 1.41 -1.31; O 111: 0.43 -2.53 -0.14; O 123: 0.05 2.46 -0.95; O 116: -0.34 -1.59 2.21; O 152: 1.17 0.27 -2.74; O 98: -2.81 0.18 1.37; O 104: 1.76 0.71 2.51; O 87: -0.61 2.79 1.53; O 161: -2.42 -2.34 0.23; O 162: 2.49 2.59 0.11; O 150: -0.97 -2.62 -2.38; Ga 62: 0.96 3.55 0.67; Ga 70: -0.19 0.74 -3.87; In 44: 0.30 2.09 3.37; In 8: 3.59 1.25 1.21", "atoms": [{"line": "O 1s of atom 89", "is": "the most changed O within 4 Å", "neighbours_(and_how_many_O_each_metal_has)": "Ga at 1.85 Å (4 O), In at 2.08 Å (5 O), In at 2.31 Å (5 O)", "from_the_defect_Å": 2.19, "in_the_perfect_film": "Ga at 1.98 Å (5 O), In at 2.08 Å (5 O), In at 2.16 Å (6 O)", "moved_from_there_Å": 0.42, "initial-state_shift_in_r²SCAN_eV": 0.59, "of_which_the_change_from_the_perfect_film_eV": 1.06, "shift_with_the_hole_eV": {"r²SCAN": 0.49, "LAK": 0.53, "HSE06": 0.52}}, {"line": "In 3d of atom 19", "is": "the most changed metal within 4 Å", "neighbours": "O at 2.06, 2.08, 2.08, 2.13 and 2.26 Å; nearest metal In at 3.10 Å", "from_the_defect_Å": 2.07, "in_the_perfect_film": "O at 2.06, 2.10, 2.12, 2.16, 2.23 and 2.37 Å; nearest metal Ga at 2.99 Å", "moved_from_there_Å": 0.18, "initial-state_shift_in_r²SCAN_eV": 0.24, "of_which_the_change_from_the_perfect_film_eV": 0.68, "shift_with_the_hole_eV": {"r²SCAN": 0.16, "LAK": 0.19, "HSE06": 0.22}}], "other_atoms_within_4_Å": {"columns": "the atom (and its neighbours), its distance from the defect in Å, its initial-state shift in r²SCAN, and the change in that from the perfect film, in eV", "rows": ["Ga 50 (4 O, was 5 O) 2.15 0.23 0.44", "In 47 (5 O, was 6 O) 2.23 0.50 0.67", "O 178 (In3Ga) 2.35 0.66 0.49", "Ga 60 (5 O) 2.47 0.26 0.09", "O 111 (In3Ga) 2.57 0.79 0.72", "O 123 (In2Ga2) 2.64 0.36 0.43", "O 116 (In3) 2.75 -0.15 0.52", "O 152 (InGa2) 2.99 -0.05 -0.17", "O 98 (In2Ga) 3.13 -0.40 0.27", "O 104 (In3Ga) 3.15 0.33 0.20", "O 87 (In3Ga) 3.24 0.83 0.31", "O 161 (InGa2) 3.37 0.27 0.32", "O 162 (In2Ga2) 3.59 0.43 -0.17", "O 150 (In2Ga) 3.67 -0.09 0.16", "Ga 62 (5 O) 3.74 0.58 0.10", "Ga 70 (4 O) 3.95 -0.03 -0.09", "In 44 (6 O) 3.97 -0.20 0.01", "In 8 (5 O, was 6 O) 3.99 0.53 -0.01"]}, "initial-state_shifts_in_r²SCAN_of_the_cell's_107_O": {"mean_change_from_the_perfect_film_of_the_12_within_4_Å_eV": 0.35, "greatest_eV": {"here": 0.83, "at_the_same_sites_in_the_perfect_film": 0.6}, "number_over_+0.8_eV": {"here": 1, "at_the_same_sites_in_the_perfect_film": 0}}, "rough_addition_to_the_shifts_beside_the_defect_if_it_were_alone,_with_no_background_or_free_carriers,_as_a_point_charge_in_the_film's_calculated_static_permittivity_eV": 0.34, "mean_seconds_for_one_hole_on_16_vCPUs,_with_the_last_two_starting_from_r²SCAN's_orbitals": {"the start in PBEsol": 226, "r²SCAN": 345, "LAK": 493, "HSE06": 2275}, "run_times": ["r²SCAN ground state, with core levels and field gradients, in VASP, 2 runs (179 to 180 atoms): 740 to 1,107 s each on 16 vCPUs (AMD EPYC).", "single points with a core hole in r²SCAN, then LAK, then HSE06, in VASP, 2 runs (179 atoms): 3,015 to 3,665 s each on 16 vCPUs (AMD EPYC).", "LAK ground state, with core levels and field gradients, in VASP (179 atoms): 526 s on 16 vCPUs (AMD EPYC).", "HSE06 ground state, with core levels and field gradients, in VASP (179 atoms): 2,336 s on 16 vCPUs (Intel Xeon)."]}